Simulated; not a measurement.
{"formula": "La4IrIn2", "space_group": "C2/m", "property": "plasma frequency and Fermi velocity", "method": {"name": "r²SCAN", "program": "The DFT code and BoltzTraP2 26.3.1", "known_error": "In our tests on 28 metals, its plasma frequencies missed the measured ones by 13% in the median and were mostly too high, most of all in the magnets Fe and FeSn, at 1.7 and 2.6 times the measured."}, "notes": ["BoltzTraP2 interpolated the bands from 1960 irreducible k-points. The sums over the Fermi surface are at 300 K, without spin–orbit coupling. The plasma frequency is Drude's, unscreened. All electrons are taken to have one mean free path λ, which isn't calculated. Correlations that make electrons heavier are left out."], "values": {"plasma_frequency_eV": 2.47, "rms_fermi_velocity_1e5_m_per_s": 2.67, "resistivity_times_mean_free_path_1e-16_ohm_m2": 23.2, "lowest_plasma_frequency_eV": 2.19, "highest_plasma_frequency_eV": 2.91, "resistivity_times_mean_free_path_along_best_axis_1e-16_ohm_m2": 18.2, "resistivity_times_mean_free_path_along_worst_axis_1e-16_ohm_m2": 27.1}, "structure": {"cell": {"a": 12.053, "b": 4.766, "c": 8.964, "beta": 120.31}, "sites": [["La", "4i", 0.074, 0, 0.3465], ["La", "4i", 0.329, 0, 0.9381], ["Ir", "2a", 0, 0, 0], ["In", "4i", 0.3641, 0, 0.3459]], "relaxed_in": "r²SCAN", "starting_structure": "a calculated one from the Alexandria database"}, "ground_state": {"method": "r²SCAN", "program": "dft", "energy_above_hull_meV_per_atom": 34, "magnetic_order": "none"}, "notes_on_the_results": {"notes": ["The plasma frequency is 2.91 eV normal to the bc plane, 2.25 along b and 2.19 along c, with a root mean square of 2.47. On their own k-mesh, these sums have 1.04 states per eV and atom at the Fermi level.", "The resistivity times λ is 18.2 × 10⁻¹⁶ Ω m² at 10° from the normal to the bc plane, 26.8 along b and 27.1 at 10° from c, with a harmonic mean of 23.2."]}, "run_times": {"this_property": ["r²SCAN single point with band energies, 7 runs (7 atoms, 200 k-points): from 13 s (bands at 112 k-points) to 47 s (bands at 1,960 k-points) on 16 vCPUs (AMD EPYC), summing to 2.8 min.", "BoltzTraP2, band interpolation and Boltzmann transport, 4 runs (7 atoms, 6 bands): from 2 s (112 irreducible k-points) to 15 s (1,960 irreducible k-points) on 4 vCPUs (Intel Xeon), summing to 24 s.", "Together these used 46 vCPU-minutes."]}}